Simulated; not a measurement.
{"formula": "Ti4RhIn3", "space_group": "P4/mmm", "property": "altermagnetism and spin splitting", "method": {"name": "r²SCAN", "program": "dft", "known_error": "Its classing of a given order agreed with a second analysis for all 137 antiferromagnets in our tests, so it is as sure as the calculated order and structure."}, "notes": ["The remaining notes are on the crystal's structure and ground state.", "r²SCAN can give a metal moments that are too large, or that the real one lacks, and can choose the wrong order."], "structure": {"cell": {"a": 2.947, "c": 16.579}, "sites": [["Ti", "2g", 0, 0, 0.1023], ["Ti", "2g", 0, 0, 0.3699], ["Rh", "1c", 0.5, 0.5, 0], ["In", "1d", 0.5, 0.5, 0.5], ["In", "2h", 0.5, 0.5, 0.238]], "relaxed_in": "r²SCAN", "starting_structure": "a calculated one from the Alexandria database"}, "values": {"is_altermagnet": false, "largest_spin_moment_within_a_sphere_μB": 0.59}, "ground_state": {"method": "r²SCAN", "program": "dft", "energy_above_hull_meV_per_atom": 33, "magnetic_order": "antiferromagnetic"}, "notes_on_the_results": {"notes": ["In the calculated order, spins are parallel out to 2.95 Å, and opposed in all of the Ti1–Ti1 pairs at 3.39 Å and in none at 4.17 Å. An element's sites are numbered as they come in the structure. The real crystal's pattern can be another.", "It isn't an altermagnet, since an inversion takes one spin's atoms to the other's, which makes the two spins' bands the same at every k-point. None of the orders that were searched is one."]}}